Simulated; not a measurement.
{"material": "amorphous Sb₃₅Se₃₅Te₃₀", "nominal_atomic_percent": {"Sb": 35.0, "Se": 35.0, "Te": 30.0}, "how_its_cells_were_made": "A learned potential (a NEP) cooled 6 melts of about 99 atoms (starting temperature 1200 K) at 0.7 to 2.1 K/ps, under 0.3 GPa, and another, PET-MAD, annealed them. VASP, in r²SCAN+rVV10 without spin, then relaxed each glass's atoms and volume at 0 K. The melts were cooled under a load, which was chosen to bring six trial glasses near their measured densities. So fast a quench leaves more disorder than a real glass has, and the composition may really crystallise or unmix.", "remarks": ["Some of these results are doubtful; see the notes after them."], "cell": "Number 3 of 5. One cell's values scatter about the glass's.", "atoms_in_the_cell": {"Sb": 36, "Se": 36, "Te": 31}, "structure": {"method": "A learned potential's quench, last relaxed in r²SCAN+rVV10 by our DFT code.", "cubic_cell_side_angstrom": 15.028, "positions_angstrom": {"Sb": [[14.17, 10.32, 10.78], [14.51, 10.56, 6.63], [5.68, 4.46, 2.73], [9.52, 3.65, 10.78], [4.88, 11.6, 7.42], [4.0, 0.23, 5.45], [11.36, 5.44, 2.26], [12.09, 2.99, 6.32], [2.96, 2.68, 11.99], [0.22, 3.08, 8.54], [11.79, 11.65, 4.1], [5.11, 6.62, 12.34], [11.19, 7.69, 12.31], [8.68, 4.19, 5.31], [9.88, 8.19, 4.32], [2.05, 9.57, 13.37], [5.33, 14.97, 9.82], [10.5, 0.52, 3.65], [10.9, 2.2, 14.18], [6.81, 7.89, 6.87], [8.73, 12.11, 7.51], [2.84, 4.02, 5.32], [0.09, 3.81, 13.89], [10.67, 11.51, 11.77], [8.68, 5.44, 14.6], [9.08, 14.87, 11.06], [1.73, 14.03, 12.48], [2.26, 7.68, 9.73], [1.45, 14.2, 8.44], [0.96, 9.86, 2.74], [0.25, 14.19, 1.29], [14.34, 4.96, 2.31], [3.1, 8.34, 5.27], [4.68, 8.94, 2.36], [4.83, 4.71, 9.01], [13.22, 10.84, 14.8]], "Se": [[10.7, 9.64, 13.96], [13.09, 12.43, 12.16], [5.29, 7.21, 9.73], [10.77, 13.64, 5.44], [11.6, 2.25, 11.62], [8.35, 1.67, 9.41], [8.9, 8.77, 8.17], [11.31, 5.34, 14.41], [9.73, 1.8, 6.13], [4.19, 11.52, 2.53], [0.66, 7.89, 4.62], [10.1, 7.67, 1.76], [5.64, 6.44, 0.18], [4.02, 6.18, 6.4], [15.03, 0.27, 13.97], [3.99, 0.4, 12.76], [5.17, 2.42, 1.17], [11.44, 6.26, 4.93], [14.41, 12.25, 8.64], [6.92, 13.33, 11.18], [2.65, 3.66, 14.36], [1.89, 10.45, 10.89], [3.13, 5.1, 2.95], [14.78, 6.11, 0.06], [2.8, 9.66, 7.43], [14.31, 8.98, 13.27], [0.49, 0.32, 10.66], [11.93, 10.23, 6.33], [11.34, 9.48, 10.28], [2.49, 8.22, 1.18], [0.79, 11.83, 0.32], [7.54, 6.99, 4.49], [5.35, 3.66, 11.48], [2.33, 4.95, 9.58], [3.46, 13.1, 9.8], [14.18, 2.72, 1.04]], "Te": [[6.66, 14.17, 7.29], [11.99, 14.01, 1.44], [6.46, 10.45, 5.37], [10.15, 14.39, 14.46], [14.41, 7.48, 9.08], [6.18, 2.86, 5.03], [2.92, 14.97, 1.83], [4.13, 12.24, 0.12], [0.12, 4.63, 6.13], [7.08, 14.49, 3.43], [2.82, 12.73, 5.82], [13.04, 1.72, 3.99], [13.6, 5.06, 10.18], [7.02, 12.31, 14.74], [5.13, 9.52, 12.59], [8.08, 5.17, 7.95], [14.5, 12.48, 4.5], [2.12, 6.82, 12.49], [10.68, 13.38, 9.23], [10.94, 5.25, 8.8], [8.18, 2.75, 13.51], [9.4, 3.43, 2.18], [7.32, 1.05, 1.07], [3.2, 1.62, 7.84], [13.44, 8.97, 2.05], [7.87, 12.06, 2.25], [6.49, 8.87, 0.01], [13.15, 1.19, 8.16], [8.42, 6.84, 12.05], [1.75, 1.21, 4.04], [7.61, 10.54, 9.59]]}}, "density": {"method": "The volume that VASP's r²SCAN+rVV10 gave after the learned potential's quench.", "known_error": "It was about 4% under the measured density in 32 chalcogenide glasses and films.", "g_per_cm3": 5.47}, "thermal_conductivity": {"method": "Calculated by the harmonic theory of Allen and Feldman, in r²SCAN+rVV10 without spin, by our plane-wave PAW DFT code. That relaxed the cell's atoms again at its volume, to 0.003 eV/Å, and found its force constants by perturbation theory, at 300 eV and Γ. They were interpolated to 4×4×4 wavevectors, with the long-ranged forces of the Born charges. A mode's diffusivity sums its couplings to the others by the heat flux, and we gave that sum's delta function a Gaussian's standard deviation of 0.29 meV, which is four spacings of the lower half of the modes. The modes have Bose–Einstein statistics, and the structure is frozen at every temperature. Anharmonicity, the long free paths of sound waves, any electrons' heat and a film's interfaces are left out.", "known_error": "It usually reads low, and it failed its check on changes. For about 35 chalcogenide glasses and films at room temperature, it gave a median of about 0.75 of the measured value, and 0.6 to 1.15 for eight in ten. Most bulk selenides read about 0.7, as did Ge₂Sb₂Te₅, the best-measured film, while one laboratory's films and two Te-rich glasses mostly read high. It followed the changes among bulk Ge–Ga–Se glasses, but among like tellurides it did worse than assuming none. Other temperatures are unchecked, and many such glasses soften or crystallise below 600 K.", "cautions": ["Some of these results are doubtful; see the notes after them."], "at_300_k_w_per_m_k": 0.16, "along_x_y_and_z_at_300_k_w_per_m_k": [0.164, 0.152, 0.166], "by_temperature_w_per_m_k": {"100 K": 0.148, "150 K": 0.155, "200 K": 0.158, "250 K": 0.16, "300 K": 0.16, "400 K": 0.161, "500 K": 0.162, "600 K": 0.162}, "notes_on_the_results": {"cautions": ["In this cell, some interpolated modes away from Γ are imaginary, and are left out."]}}, "notes_on_the_results": {"remarks": ["1 of the 6 melts showed Bragg peaks at first, and ended amorphous only when cooled again, faster.", "1 of the 6 melts ended with crystallites or stacked layers, and is left out."]}, "run_times": ["r²SCAN+rVV10 relaxation, perturbation theory with a field and Allen–Feldman sums in our DFT code (103 atoms): 3,305 s on 16 vCPUs (AMD EPYC)."]}